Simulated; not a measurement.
{"formula": "Li2ZrF6", "space_group": "P-31m", "property": "relaxed structure and ground state", "method": {"name": "BEEF-vdW", "program": "VASP 6.6.1", "in_general": "The crystal is relaxed with density functional theory in VASP, a plane-wave PAW code, using BEEF-vdW, a nonlocal van der Waals functional that was trained on molecules, solids and surfaces, with spin. DFT starts from a learned potential's guess (PET-MAD or PET-OMat) where that lies near the starting structure, and from the starting structure too where the guess goes far. A few collinear magnetic orders are tried wherever a moment survives, and the relaxation keeps the starting symmetry unless such an order lowers it. All this is at 0 K, for perfectly ordered crystals, without zero-point energy, spin–orbit coupling or a Hubbard U. VASP gives the energies, forces and stresses, and our own optimiser moves the atoms and the cell, with the stress corrected for the finite cutoff."}, "structure": {"cell": {"a": 5.092, "c": 4.737}, "sites": [["Li", "2c", "1/3", "2/3", 0], ["Zr", "1b", 0, 0, 0.5], ["F", "6k", 0.3246, 0, 0.2457]], "relaxed_in": "BEEF-vdW", "starting_structure": "a measured one from the Crystallography Open Database", "before_relaxation": {"space_group": "P-31m", "cell": {"a": 4.973, "c": 4.658}, "sites": [["Li", "2c", "1/3", "2/3", 0], ["Zr", "1b", 0, 0, 0.5], ["F", "6k", 0.3276, 0, 0.245]]}}, "values": {"volume_Å3_per_atom": 11.82, "density_g_per_cm3": 3.42, "formation_energy_eV_per_atom": -3.553, "band_gap_eV": 6.73, "least_direct_gap_eV": 6.79, "magnetic_order": "none"}, "measured": ["Measured at an unlisted temperature: a = 4.973 Å and c = 4.658 Å (Brunton, Acta Crystallographica B 29, 2294, 1973; COD 2106851). The relaxed volume is 6.6% larger. In the measured cell, the relaxed fractional coordinates put every atom within 0.02 Å of its measured place."], "notes_on_the_results": {"notes": ["Relaxed Li₂ZrF₆: space group P-31m, 9 atoms in the primitive cell, 11.82 Å³ per atom, 3.42 g/cm³", "Neighbours: Li has 6 F at 2.08 Å [LiF₆ octahedron]. Zr has 6 F at 2.05 Å [ZrF₆ octahedron]. F has 1 Zr at 2.05 Å and 2 Li at 2.08 Å. The shortest Li–Li distance is 2.94 Å and Li–Zr 3.78 Å.", "Formation energy: −3.553 eV per atom, from bcc Li (space group Im-3m), hcp Zr (space group P6_3/mmc) and F₂ molecules.", "Magnetism: no moments survive from a start with parallel spins.", "Band gap (BEEF-vdW): 6.73 eV, indirect, from Γ to M. The least direct gap is 6.79 eV, at a point near k = (0.56, −0.12, 0.17). Here k is in the reciprocal axes of the conventional cell."]}, "run_times": {"this_calculation": ["VASP, BEEF-vdW single point, 2 runs (9 atoms): 36 s (4×4×4 k-mesh, spin-polarised, light settings) and 40 s (252 k-points) on 16 vCPUs.", "The learned potential PET-OMat, finite-difference Hessian to precondition DFT's relaxation (9 atoms): 8 s on 4 vCPUs (AMD EPYC).", "VASP, BEEF-vdW relaxation (9 atoms, 4×4×4 k-mesh, 3 steps): 57 s on 16 vCPUs (AMD EPYC).", "VASP, BEEF-vdW single point with band energies, 2 runs (9 atoms, 96 k-points): 39 s (bands at 64 k-points) and 73 s (bands at 166 k-points) on 16 vCPUs (Intel Xeon).", "Together these used 66 vCPU-minutes."]}}